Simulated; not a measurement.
{"formula": "TlAlGeS3", "space_group": "P2_1/m", "property": "point defect", "of": {"defect": "interstitial H"}, "method": {"name": "r²SCAN supercell at one k-point, searched from several starting structures in PBEsol, corrected for its size, and set against HSE06's band edges", "program": "VASP 6.6.1, with our DFT code for the band edges and the permittivity, and pydefect 0.10.1 for the correction"}, "notes": ["Charges from +1 to −1 were calculated, in a supercell of 48 atoms whose images lie 10.5 Å apart. There, at one mean-value k-point, away from Γ, VASP relaxed twelve defect structures with PBEsol, and then, with r²SCAN, the best at each charge that the defect held. A relaxation stops, often at its first step in the second functional, once it is predicted to gain under 4 meV more in the first or 8 meV in the second, and that gain is counted. One that runs out of steps may have up to 50 meV left. The size correction (after Kumagai and Oba) uses a static permittivity of 14 to 29 by axis.", "The band edges are HSE06's, by our DFT code, 1.1 eV apart. Aligned by the mean electrostatic potential, HSE06's valence-band top lies 0.13 eV below r²SCAN's, and its conduction-band bottom 0.08 eV above r²SCAN's, whose gap is 0.90 eV with the supercell's settings. These values leave out spin–orbit coupling, which narrows the ground state's gap by 0.20 eV. Unless it is said below, a deep level stays put while those edges move, so its depth changes by that edge's shift.", "Only its likeliest places were calculated, so a lower one may have been missed. Only the nearest neighbours are listed, so longer bonds may be left out.", "The remaining notes are on the crystal's structure and ground state.", "With spin–orbit coupling a gap in r²SCAN is usually too narrow, so it needn't be nearer the real one than the gap without."], "caution": "Some of these results are doubtful; see the notes after them.", "values": {"stable_charges": null, "transition_levels": null, "formation_energy_with_fermi_level_at_valence_band_top_eV": null, "formation_energy_with_fermi_level_in_mid_gap_eV": null}, "structure": {"cell": {"a": 8.073, "b": 3.593, "c": 10.081, "beta": 110.19}, "sites": [["Tl", "2e", 0.2228, 0.25, 0.2556], ["Al", "2e", 0.6257, 0.25, 0.1481], ["Ge", "2e", 0.1456, 0.25, 0.5592], ["S", "2e", 0.152, 0.25, 0.7917], ["S", "2e", 0.5937, 0.25, 0.9055], ["S", "2e", 0.6422, 0.25, 0.3962]], "relaxed_in": "r²SCAN", "starting_structure": "a calculated one from the Open Quantum Materials Database"}, "ground_state": {"method": "r²SCAN", "program": "our DFT code", "energy_above_hull_meV_per_atom": 59, "magnetic_order": "none"}, "notes_on_the_results": {"notes": ["The defect's levels aren't settled, since at a charge of −1 the whole cell rearranged. Started from the same rearrangement, the perfect supercell gains nothing that matters in PBEsol, so the rearrangement is the defect's own, and reaches too far for this cell.", "The study goes on without counting those runs of the defect, so none of the numbers below is settled. As the Fermi level rises through the gap, the defect's charge goes from +1 to −1. (+1/−1) lies 0.27 eV above the valence-band top and 0.84 eV below the conduction-band bottom. It takes more than one electron at once (negative U), and there the charge 0 lies 0.26 eV higher by a hydrogen-like estimate. A missing state could only deepen the donor level.", "At a charge of +1, it has 1 S at 1.36 Å. At a charge of −1, it has 2 Tl at 2.06 to 2.20 Å.", "Formation energy, not settled: 1.34 eV with the Fermi level in mid-gap (1.35 eV at the valence-band top and 0.78 eV at the conduction-band bottom), under the conditions of growth that favour the defect most, with a chemical potential, counted from the element at 0 K, of −0.71 eV for H, in equilibrium with H₂ gas at 1000 K and 1 bar. Steam and other gaseous compounds are counted only as solids at 0 K, so in a crystal that hydrogen reduces easily the true energy is higher. From H₂ gas at 1000 K and 1 bar, whatever else that would form, H⁺ costs 1.35 eV with the Fermi level at the valence-band top.", "At a charge of +1 and −1 at least one starting structure didn't settle, or rearranged the whole cell, and is left out.", "These further numbers aren't settled. Another state at a charge of −1 isn't counted, since the whole cell rearranged. If it is counted, then by r²SCAN's own states, at +1 and −1, (+1/−1) lies 0.12 eV above the valence-band top. The formation energy in mid-gap is then 1.03 eV, under the conditions of growth that favour the defect most.", "The remaining notes are on the crystal's structure and ground state.", "Without spin–orbit coupling, a narrow gap in r²SCAN of a compound of Sb, Te, Hg or Tl can be too wide as well as too narrow."], "on_the_method": {"known_error": "This sort of defect wasn't checked systematically, but donors' levels deeper than 0.1 eV were 0.4 eV from measured ones on average, and anion vacancies' 0.6 eV; formation energies were 0.5 eV off for Schottky and Frenkel pairs, nearly all in halides, and a like calculation of neutral oxygen vacancies was 0.8 eV off."}}, "run_times": {"this_property": ["Our DFT code, r²SCAN single point, 2 runs (12 atoms): 10 s (40 k-points) and 19 s (144 k-points) on 4 vCPUs (Intel Xeon).", "Our DFT code, HSE06 single point with band energies (12 atoms, 70 k-points, bands at 5 k-points): 5.9 min on 16 vCPUs (Intel Xeon).", "Our DFT code, r²SCAN single point with band energies (12 atoms, 70 k-points, bands at 4 k-points): 11 s on 4 vCPUs (Intel Xeon).", "Our DFT code, r²SCAN DFPT Γ-point phonons, permittivity and Born charges with their ground state (12 atoms, 72 k-points, further k-points of its own for the field's response): 58 s on 16 vCPUs (AMD EPYC).", "Our DFT code, r²SCAN DFPT Γ-point phonons with their ground state (12 atoms, 336 k-points): 74 s on 16 vCPUs (Intel Xeon).", "pydefect, finite-size charge corrections, 13 runs: 2 s each on 4 vCPUs (AMD EPYC), summing to 26 s.", "Its runs, timed or not, include those on the perfect crystal, and any on an element, but not those behind its hull of competing phases."]}}